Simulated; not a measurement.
{"material": "amorphous SiO₂/largely crystalline HfO₂ with an oxide layer of Ra", "family": "dipole layers between amorphous silica and largely crystalline hafnia", "design": {"dopant": "Ra", "codopant": null, "share": 50}, "added_cations_1e14_per_cm2": {"Ra": 7.26}, "method": "Learned potentials made this structure. NEP89 quenched the two films, and PET-MAD relaxed them, and then, with every mass set to 25 u, melted the middle of the stack at 5000 K, held it at 3200 K for 4.5 ps, cooled it to 1400 K in 9 ps and then to 100 K, and relaxed it. r²SCAN at 500 eV (PAW, Γ point, dipole correction) then relaxed it for up to 12 steps, towards 0.12 eV/Å. Atoms tagged 0 stayed where the potentials put them, and those tagged 2 moved as one body. The undoped stacks' and crystalline oxides' values were calculated beforehand in the DFT code, with the same PAW files. A threshold shift is the vacuum step of a blank, which is the same stack with a layer of HfO₂, less this stack's.", "check_against_measurements": "This method missed its check: for six elements, differences between mean shifts were 0.32 V off, where 0.25 was allowed and predicting no change gives 0.44. That supports a large change's direction, and not its size. The other quantities are unchecked. No measured shift was compared for Ra.", "limits": "There is no silicon channel, gate metal or fixed charge, and the layer was put at the interface by hand. The potentials have no explicit long-range electrostatics. PET-MAD's energies favour large dipoles more than r²SCAN's do, so it probably exaggerates differences between layers. The slab's free faces can set its gap. The melt's height is fixed by an assumed volume for each oxide, which the added thickness mostly repeats.", "note": "This is one small glass. Its step scatters from glass to glass by 0.6 to 1.2 V, depending on the layer, so only the mean of many is a prediction. A state's shares are as the DFT code divides it among the atoms, and another division would give other shares.", "zero_of_the_shifts": "The blank only adds HfO₂ to HfO₂, which should shift nothing, yet its vacuum step lies 0.26 ± 0.05 V from that of the stack with no layer, for an unknown cause. So the zero of these shifts is unsure by about that much, and those from the blank were mostly more negative than the measured ones.", "threshold_shift_of_all_cells_V": {"mean": -1.057, "standard_error": 0.083, "cells": 127, "mean_from_the_stack_with_no_layer": -0.793}, "r2SCAN": {"vacuum_step_hafnia_less_silica_eV": 0.425, "slab_gap_eV": 3.05, "highest_filled_state_shares": {"O": 0.95, "Si": 0.0, "Hf": 0.04, "Ra": 0.01}, "lowest_empty_state_shares": {"O": 0.66, "Si": 0.1, "Hf": 0.04, "Ra": 0.2}, "threshold_shift_V": -2.349, "largest_force_left_eV_per_angstrom": 0.063, "dopants": {"Ra": {"effective_coordination_number": 5.62, "oxygen_bond_angstrom": 2.759, "share_of_its_oxygens_on_Si": 0.29, "share_of_its_oxygens_on_Hf": 0.77}}, "Si_O_Si_bridges": 45, "oxygens_on_one_Si": 6, "O_O_bonds": 0}, "structure_from_the_learned_potentials": {"cell_angstrom": [10.5, 10.5, 30.0], "elements": "O O O O O Si O Si O O O O Si O Si O Si O Si O O O O Si O Si Si Si O Si O O O Si O Si Si O Si Si O O Si O O Si O Si O O O O O O O Si Si O O O O Si O O O O O O Si O O Si O O O O Hf O Hf Hf Hf Hf O O O O O O O Hf O O O O O O Hf O Hf Hf O O O O O O Hf O O O O Hf O Hf O O O Hf O Hf O O O O Hf O O O O O Hf Hf Hf O O Hf Hf O O Hf O Hf Hf Hf O Ra Ra Ra O O O Ra Ra O Ra O Ra O Ra O", "tags": "1110100010101001100111111110100100011111110100100011001110100000010000101121112222212122212111212212111121221121212122222211221222121111121121121111111111111111", "positions_angstrom": [[3.383, 2.266, 9.883], [2.782, 7.856, 10.019], [5.54, 5.277, 13.318], [7.817, 4.798, 7.99], [1.76, 4.618, 10.331], [1.522, 1.25, 6.239], [5.402, 3.393, 7.733], [4.64, 0.647, 6.37], [9.625, 6.943, 17.385], [2.52, 8.545, 5.419], [4.233, 4.65, 9.788], [1.077, 5.396, 6.72], [4.123, 0.868, 9.356], [9.558, 6.74, 7.951], [8.636, 4.002, 6.833], [9.341, 0.887, 9.126], [2.938, 8.165, 11.584], [3.071, 0.876, 6.125], [10.462, 2.067, 8.592], [3.959, 7.174, 12.363], [3.214, 9.694, 12.068], [7.609, 6.751, 9.74], [3.983, 1.534, 13.026], [7.806, 7.784, 10.939], [0.025, 4.079, 12.276], [8.968, 10.474, 13.373], [4.494, 0.262, 12.204], [1.106, 8.886, 6.136], [6.563, 7.446, 11.911], [4.436, 5.568, 5.738], [0.708, 10.421, 5.676], [0.293, 2.667, 10.031], [4.964, 9.688, 5.736], [10.241, 6.297, 6.531], [1.336, 2.779, 5.633], [6.311, 9.299, 14.373], [10.488, 8.536, 11.901], [7.926, 9.288, 10.32], [3.138, 3.753, 10.588], [9.118, 10.42, 10.382], [1.418, 7.812, 12.144], [0.01, 9.559, 10.654], [2.011, 4.146, 6.266], [8.804, 0.619, 11.858], [1.316, 8.785, 7.763], [4.153, 4.334, 8.217], [10.281, 9.429, 13.253], [5.995, 3.208, 6.208], [0.04, 7.7, 5.753], [4.352, 5.691, 7.358], [9.584, 5.049, 9.988], [5.574, 10.017, 13.126], [7.597, 3.036, 6.103], [9.241, 5.176, 5.864], [2.935, 10.275, 9.243], [0.238, 4.149, 10.694], [5.476, 6.839, 12.953], [9.753, 3.099, 7.574], [5.751, 7.726, 14.317], [5.626, 4.54, 5.344], [3.855, 8.33, 7.658], [4.02, 8.399, 6.028], [4.667, 7.1, 5.292], [5.421, 1.825, 5.604], [1.115, 1.322, 7.784], [5.038, 0.494, 10.687], [2.792, 3.655, 7.619], [5.012, 0.698, 7.954], [2.661, 8.774, 8.68], [3.067, 4.83, 5.224], [3.319, 3.856, 12.169], [8.626, 5.834, 8.919], [2.313, 5.828, 21.081], [4.182, 6.73, 19.146], [2.282, 2.061, 24.775], [7.866, 0.655, 18.866], [3.889, 4.827, 20.126], [5.817, 0.884, 21.095], [7.531, 8.459, 24.348], [2.28, 5.872, 23.253], [0.531, 8.46, 24.351], [0.531, 3.208, 24.35], [7.531, 6.986, 22.96], [9.363, 0.182, 21.001], [0.53, 9.71, 22.766], [2.212, 0.642, 21.164], [0.532, 1.737, 22.96], [5.782, 7.314, 24.774], [0.532, 4.46, 22.768], [3.919, 1.611, 20.557], [9.279, 9.753, 24.721], [0.464, 10.433, 18.814], [0.574, 4.443, 15.984], [0.17, 7.926, 19.964], [9.28, 2.061, 24.774], [0.254, 5.13, 18.863], [4.032, 8.458, 24.351], [7.53, 1.736, 22.96], [4.537, 3.467, 13.783], [5.78, 5.872, 23.252], [2.999, 1.815, 16.328], [2.505, 3.272, 20.511], [8.026, 8.424, 19.292], [5.767, 8.814, 20.507], [2.28, 7.312, 24.776], [2.608, 8.726, 20.234], [5.78, 0.623, 23.25], [9.281, 7.312, 24.776], [4.958, 3.162, 19.685], [3.824, 0.667, 18.801], [4.029, 4.458, 22.769], [0.824, 9.626, 20.706], [7.53, 9.709, 22.764], [2.156, 0.551, 17.734], [4.029, 9.708, 22.767], [7.851, 5.373, 18.602], [2.278, 9.754, 24.724], [2.28, 0.623, 23.251], [0.531, 6.986, 22.961], [9.281, 0.624, 23.249], [5.781, 2.063, 24.775], [5.78, 4.504, 24.726], [1.674, 9.768, 16.345], [9.411, 5.623, 21.121], [7.531, 3.208, 24.351], [4.031, 1.736, 22.961], [1.019, 2.24, 17.924], [4.03, 6.985, 22.964], [7.528, 4.459, 22.767], [2.278, 4.503, 24.727], [9.721, 1.604, 19.015], [9.281, 5.873, 23.251], [7.394, 9.959, 20.49], [8.877, 2.866, 17.694], [9.985, 2.83, 20.466], [2.167, 3.599, 16.883], [4.24, 7.783, 20.864], [9.28, 4.502, 24.724], [3.303, 4.164, 15.135], [9.324, 4.794, 17.173], [5.781, 9.754, 24.724], [0.727, 4.381, 20.672], [9.142, 6.778, 19.464], [4.031, 3.208, 24.352], [8.007, 5.05, 15.758], [8.265, 3.591, 13.735], [1.881, 7.286, 18.057], [7.373, 3.573, 20.49], [3.249, 4.659, 18.071], [9.304, 1.087, 14.435], [7.873, 9.362, 13.845], [1.52, 5.54, 13.733], [9.023, 9.363, 16.872], [5.423, 5.838, 21.133], [1.619, 0.87, 14.24], [6.055, 2.666, 14.627], [5.968, 6.319, 17.13], [9.24, 7.508, 11.744], [5.901, 1.734, 17.123], [6.265, 9.811, 15.865]]}, "structure_after_r2SCAN": {"cell_angstrom": [10.5, 10.5, 30.0], "elements": "O O O O O Si O Si O O O O Si O Si O Si O Si O O O O Si O Si Si Si O Si O O O Si O Si Si O Si Si O O Si O O Si O Si O O O O O O O Si Si O O O O Si O O O O O O Si O O Si O O O O Hf O Hf Hf Hf Hf O O O O O O O Hf O O O O O O Hf O Hf Hf O O O O O O Hf O O O O Hf O Hf O O O Hf O Hf O O O O Hf O O O O O Hf Hf Hf O O Hf Hf O O Hf O Hf Hf Hf O Ra Ra Ra O O O Ra Ra O Ra O Ra O Ra O", "tags": "1110100010101001100111111110100100011111110100100011001110100000010000101121112222212122212111212212111121221121212122222211221222121111121121121111111111111111", "positions_angstrom": [[3.404, 2.278, 9.864], [2.809, 7.875, 10.013], [5.612, 5.267, 13.11], [7.817, 4.798, 7.99], [1.749, 4.603, 10.216], [1.522, 1.25, 6.239], [5.402, 3.393, 7.733], [4.64, 0.647, 6.37], [9.816, 7.033, 17.364], [2.52, 8.545, 5.419], [4.241, 4.652, 9.774], [1.077, 5.396, 6.72], [4.122, 0.867, 9.371], [9.558, 6.74, 7.951], [8.636, 4.002, 6.833], [9.319, 0.899, 9.044], [2.912, 8.178, 11.596], [3.071, 0.876, 6.125], [10.462, 2.067, 8.592], [3.914, 7.182, 12.386], [3.186, 9.711, 12.06], [7.599, 6.751, 9.707], [3.978, 1.598, 12.92], [7.76, 7.837, 10.878], [0.026, 4.128, 12.235], [8.978, 10.521, 13.288], [4.486, 0.268, 12.212], [1.106, 8.886, 6.136], [6.471, 7.545, 11.787], [4.436, 5.568, 5.738], [0.708, 10.421, 5.676], [0.275, 2.649, 10.036], [4.964, 9.688, 5.736], [10.241, 6.297, 6.531], [1.336, 2.779, 5.633], [6.365, 9.264, 14.34], [10.463, 8.572, 11.831], [7.886, 9.312, 10.195], [3.125, 3.777, 10.58], [9.086, 10.43, 10.306], [1.374, 7.813, 12.076], [-0.027, 9.547, 10.538], [2.011, 4.146, 6.266], [8.781, 0.646, 11.763], [1.316, 8.785, 7.763], [4.153, 4.334, 8.217], [10.314, 9.512, 13.146], [5.995, 3.208, 6.208], [0.04, 7.7, 5.753], [4.352, 5.691, 7.358], [9.6, 5.038, 9.938], [5.506, 10.044, 13.203], [7.597, 3.036, 6.103], [9.241, 5.176, 5.864], [2.925, 10.29, 9.196], [0.248, 4.154, 10.672], [5.479, 6.845, 12.878], [9.753, 3.099, 7.574], [5.81, 7.692, 14.244], [5.626, 4.54, 5.344], [3.855, 8.33, 7.658], [4.02, 8.399, 6.028], [4.667, 7.1, 5.292], [5.421, 1.825, 5.604], [1.115, 1.322, 7.784], [5.035, 0.45, 10.675], [2.792, 3.655, 7.619], [5.012, 0.698, 7.954], [2.661, 8.774, 8.68], [3.067, 4.83, 5.224], [3.254, 3.922, 12.144], [8.626, 5.834, 8.919], [2.543, 5.886, 21.01], [4.405, 6.804, 19.065], [2.508, 2.112, 24.714], [8.069, 0.711, 18.812], [4.098, 4.898, 20.004], [6.033, 0.944, 21.036], [7.757, 8.509, 24.287], [2.506, 5.923, 23.192], [0.757, 8.51, 24.29], [0.757, 3.259, 24.29], [7.758, 7.036, 22.899], [9.564, 0.226, 20.966], [0.756, 9.761, 22.705], [2.444, 0.701, 21.107], [0.758, 1.788, 22.9], [6.008, 7.364, 24.714], [0.758, 4.511, 22.707], [4.136, 1.685, 20.48], [9.505, 9.803, 24.661], [0.658, 10.517, 18.766], [0.699, 4.525, 15.97], [0.366, 8.003, 19.947], [9.506, 2.112, 24.713], [0.423, 5.213, 18.826], [4.258, 8.509, 24.291], [7.756, 1.787, 22.899], [4.576, 3.52, 13.718], [6.006, 5.923, 23.192], [3.128, 1.855, 16.244], [2.719, 3.336, 20.439], [8.202, 8.465, 19.23], [5.942, 8.897, 20.391], [2.507, 7.363, 24.716], [2.82, 8.801, 20.145], [6.006, 0.674, 23.189], [9.507, 7.362, 24.715], [5.16, 3.221, 19.578], [4.015, 0.755, 18.72], [4.255, 4.509, 22.708], [1.038, 9.693, 20.642], [7.756, 9.76, 22.704], [2.339, 0.616, 17.664], [4.255, 9.759, 22.706], [8.045, 5.477, 18.578], [2.504, 9.804, 24.664], [2.506, 0.674, 23.19], [0.757, 7.037, 22.9], [9.507, 0.674, 23.188], [6.007, 2.113, 24.714], [6.006, 4.555, 24.666], [1.797, 9.811, 16.297], [9.643, 5.674, 21.084], [7.757, 3.259, 24.29], [4.257, 1.787, 22.901], [1.172, 2.288, 17.835], [4.256, 7.036, 22.903], [7.755, 4.51, 22.706], [2.504, 4.554, 24.667], [9.918, 1.702, 18.938], [9.507, 5.924, 23.191], [7.605, 10.027, 20.423], [9.021, 2.959, 17.648], [10.219, 2.881, 20.406], [2.309, 3.66, 16.8], [4.436, 7.841, 20.79], [9.506, 4.552, 24.663], [3.329, 4.228, 15.019], [9.439, 4.904, 17.124], [6.007, 9.805, 24.663], [0.932, 4.452, 20.611], [9.366, 6.835, 19.434], [4.257, 3.259, 24.291], [8.196, 5.253, 15.687], [8.278, 3.685, 13.754], [2.055, 7.304, 17.989], [7.574, 3.625, 20.42], [3.331, 4.734, 18.009], [9.336, 1.118, 14.355], [7.879, 9.405, 13.705], [1.498, 5.595, 13.75], [9.308, 9.461, 16.829], [5.61, 5.904, 21.07], [1.67, 0.894, 14.201], [6.057, 2.712, 14.584], [6.362, 6.968, 17.323], [9.186, 7.572, 11.694], [6.085, 1.779, 17.137], [6.406, 9.683, 15.862]]}, "run_times": ["melt and quench of 2 cells with the learned potential PET-MAD, 64 runs (160 atoms): 1,939 to 7,159 s each on 4 vCPUs (AMD EPYC, Intel Xeon).", "r²SCAN relaxation, 127 runs (160 atoms): 325 to 2,593 s each on 16 vCPUs (AMD EPYC, Intel Xeon).", "HSE06 single point, 4 runs (160 atoms): 514 to 801 s each on 16 vCPUs (AMD EPYC, Intel Xeon)."]}